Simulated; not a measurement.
{"formula": "Ti3Mn", "space_group": "Immm", "property": "magnetic ground state among collinear orders", "method": {"name": "r²SCAN", "program": "dft", "known_error": "On metals of V to Ni other than oxides and halides in our tests, it told rightly whether a magnet has a net moment or is an antiferromagnet in 82 of 96, made strong magnets' net moments 14% too large on average, and gave moments to 13 of 22 that have no magnetic order. Its competing phases and elements may have used any of our builds. Put on one zero, their energies agreed within 0.13 meV per atom in nine of ten, but about one magnetic run in fifty ended in another state."}, "values": {"magnetic_order": "none", "kind_of_order_is_decided_in_this_method": true, "net_moment_μB_per_formula_unit": 0.0}, "structure": {"cell": {"a": 3.047, "b": 4.441, "c": 8.956}, "sites": [["Ti", "2a", 0, 0, 0], ["Ti", "4j", 0.5, 0, 0.2868], ["Mn", "2c", 0.5, 0.5, 0]], "relaxed_in": "r²SCAN", "starting_structure": "a calculated one from the Alexandria database"}, "ground_state": {"method": "r²SCAN", "program": "dft", "energy_above_hull_meV_per_atom": 2}, "notes_on_the_results": {"notes": ["No lower state came from starting with parallel or opposed spins."]}}